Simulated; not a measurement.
{"formula": "Cs2NaAsS4", "space_group": "C2/m", "property": "spin–orbit splittings at the band edges", "method": {"name": "r²SCAN with spin–orbit coupling", "program": "dft", "known_error": "In our tests on 11 semiconductors with no atom heavier than tellurium, r²SCAN's split-off energies were typically 5% under the measured ones (in Carrier and Wei, arXiv:cond-mat/0403409), while its gaps are usually too narrow, and its spin splittings have had only one test against measurement (Sakano et al., arXiv:1205.3005)."}, "notes": ["The bands, and so the gap, were made self-consistent with spin–orbit coupling, with no atom moved.", "The crystal has an inversion, which with time reversal keeps every level twofold, so no band's spins are split.", "Coordinates of k are in the reciprocal axes of the conventional cell.", "The remaining notes are on the crystal's structure and ground state.", "The gap in r²SCAN+rVV10 is typically 20 to 30% too narrow, by our tests."], "structure": {"cell": {"a": 12.715, "b": 7.121, "c": 11.745, "beta": 111.26}, "sites": [["Cs", "4i", 0.0278, 1, 0.3139], ["Cs", "4i", 0.3234, 1, 0.9054], ["Na", "4i", 0.3451, 1, 0.5678], ["As", "4i", 0.3121, 1, 0.2631], ["S", "4i", 0.165, 1, 0.0974], ["S", "4i", 0.4659, 1, 0.2222], ["S", "8j", 0.1884, 0.2531, 0.6269]], "relaxed_in": "r²SCAN+rVV10", "starting_structure": "a guess, made by putting other elements into another crystal's structure, and relaxing or resizing it with learned potentials"}, "values": {"r²SCAN_gap_without_the_coupling_eV": 2.34, "r²SCAN_gap_with_the_coupling_eV": 2.34, "valence_top_at": "Γ", "conduction_bottom_at": "near k = (0, 0, 0.08)", "valence_spin_splitting_meV": 0, "valence_spin_splitting_coefficient_α_eV_Å": 0, "conduction_spin_splitting_meV": 0, "conduction_spin_splitting_coefficient_α_eV_Å": 0}, "ground_state": {"method": "r²SCAN+rVV10", "program": "dft", "energy_above_hull_meV_per_atom": 10, "magnetic_order": "none"}, "notes_on_the_results": {"notes": ["Without the coupling, neither edge is a threefold level that lies clear of the other bands, so no split-off energy is given.", "The remaining notes are on the crystal's structure and ground state.", "The crystal's relaxation began in space group P-1 with 16 atoms in the primitive cell, and ended within 0.03 Å of the higher symmetry of space group C2/m."]}, "run_times": {"this_property": ["r²SCAN single point (16 atoms, 24 k-points): 25 s on 4 vCPUs (Intel Xeon).", "r²SCAN single point (16 atoms, 90 k-points): 10 s on 16 vCPUs (AMD EPYC).", "r²SCAN single point with band energies (16 atoms, 24 k-points, bands at 88 k-points): 11 s on 16 vCPUs (AMD EPYC).", "r²SCAN single point with band energies (16 atoms, 24 k-points, bands at 7 k-points): 26 s on 4 vCPUs (Intel Xeon).", "r²SCAN+SOC single point with band energies (16 atoms, 24 k-points, with a search for the band edges over many further k-points): 23 s on 16 vCPUs (AMD EPYC).", "Together these used 15 vCPU-minutes."]}}